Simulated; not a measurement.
{"formula": "Mg4SiS6", "space_group": "Cc", "property": "relaxed structure and formation energy", "method": {"name": "r²SCAN", "program": "dft", "known_error": "On compounds other than oxides and halides in our tests, it missed measured formation enthalpies by 0.06 eV per atom and volumes by 1.6% on average. Its competing phases and elements may have used any of our builds. Put on one zero, their energies agreed within 0.13 meV per atom in nine of ten, but about one magnetic run in fifty ended in another state."}, "notes": ["A learned potential took the relaxation's first steps, and DFT finished it. No distortion of lower symmetry was looked for, except any that an order of spins or orbitals brings, so the crystal may be unstable against one.", "The hull is built from a list of measured and predicted phases of these elements, in the same method. Most of those were relaxed by a learned potential and then loosely by DFT, which in a few left the potential's cell as it was.", "A label such as Mg1 counts that element's sites, in the structure's order.", "The formation energy is relative to hcp Mg, diamond Si and orthorhombic S₈.", "Our list of phases has no other structure of this formula, so none was compared.", "The gap in r²SCAN is typically 20 to 30% too narrow, by our tests."], "structure": {"cell": {"a": 12.115, "b": 6.878, "c": 12.183, "beta": 110.7}, "sites": [["Mg", "4a", 0, 0.0857, 0], ["Mg", "4a", 0.1338, 0.3139, 0.3487], ["Mg", "4a", 0.3211, 0.385, 0.6918], ["Mg", "4a", 0.3477, 0.1105, 0.0028], ["Si", "4a", 0.0698, 0.2233, 0.7528], ["S", "4a", 0.1182, 0.472, 0.6771], ["S", "4a", 0.1373, 0.032, 0.206], ["S", "4a", 0.1434, 0.2693, 0.9368], ["S", "4a", 0.3236, 0.2433, 0.5073], ["S", "4a", 0.3843, 0.2693, 0.1959], ["S", "4a", 0.4514, 0.277, 0.8871]], "relaxed_in": "r²SCAN", "before_relaxation": {"source": "a calculated one from the Alexandria database", "space_group": "Cc", "cell": {"a": 12.166, "b": 6.931, "c": 12.249, "beta": 110.76}, "sites": [["Mg", "4a", 0, 0.0835, 0], ["Mg", "4a", 0.1339, 0.3114, 0.3482], ["Mg", "4a", 0.3209, 0.3852, 0.6922], ["Mg", "4a", 0.3493, 0.1091, 0.0045], ["Si", "4a", 0.0701, 0.2222, 0.7541], ["S", "4a", 0.1173, 0.4715, 0.6779], ["S", "4a", 0.1381, 0.0315, 0.2063], ["S", "4a", 0.1444, 0.2672, 0.9382], ["S", "4a", 0.3239, 0.244, 0.5079], ["S", "4a", 0.3841, 0.27, 0.1969], ["S", "4a", 0.4515, 0.276, 0.8873]]}}, "values": {"formation_energy_eV_per_atom": -1.41, "energy_above_hull_meV_per_atom": 44, "cohesive_energy_eV_per_atom": 4.07, "band_gap_eV": 3.32, "gap_is_direct": true, "least_direct_gap_eV": 3.32, "density_g_per_cm3": 2.22, "volume_Å3_per_atom": 21.58, "magnetic_order": "none", "dimensions_of_bonding": 3, "is_polar": true, "nearest_neighbours_Å": {"Si–S": 2.1, "Mg–S": 2.45}, "neighbours": {"Mg1 and Mg3": "4 S at 2.46 to 2.50 Å [MgS₄, with angles of 93 to 124°]", "Mg2 and Mg4": "5 S (4 at 2.45 to 2.61 and 1 at 3.05 to 3.26 Å) [more S from 3.74 Å]", "Si": "4 S (1 at 2.10, 1 at 2.11 and 2 at 2.12 Å) [SiS₄ tetrahedron, angles 105 to 114°]", "S1 and S3": "1 Si at 2.12 Å and 3 Mg (2 at 2.48 to 2.56 and 1 at 3.05 to 3.26 Å)", "S2 and S5": "1 Si at 2.10 to 2.11 Å and 2 Mg at 2.49 to 2.61 Å", "S4 and S6": "4 Mg at 2.45 to 2.49 Å"}, "shortest_distances_of_other_pairs_Å": {"Mg–Si": 3.39, "Mg–Mg": 3.71}, "lowest_mixture_of_other_formulas": [{"formula": "Mg2SiS4", "space_group": "Pnma", "share_of_atoms": 0.636, "formation_energy_eV_per_atom": -1.327, "structure_is_from": "the Materials Project"}, {"formula": "MgS", "space_group": "Fm-3m", "share_of_atoms": 0.364, "formation_energy_eV_per_atom": -1.677, "structure_is_from": "the Materials Project"}], "energy_above_that_mixture_meV_per_atom": 44}, "notes_on_the_results": {"notes": ["Through their 4 S, Mg1 and Mg3 each share corners with 9 Mg (Mg–S–Mg 98 to 138°) and 2 Si. Through their 5 S, Mg2 and Mg4 each share an edge with 1 Si, and corners with 11 Mg (Mg–S–Mg 99 to 138°) and 1 Si. Through its 4 S, Si shares edges with 2 Mg, and corners with 6 Mg.", "The relaxed crystal is itself among the listed phases, one from Alexandria.", "No moments survive from a start with parallel spins.", "The band gap is direct, at Γ."]}, "run_times": {"relaxation_and_ground_state": ["The learned potential PET-MAD, first guess at the structure, which DFT may not use (22 atoms): 16 s on 4 vCPUs (Intel Xeon).", "r²SCAN single point, 2 runs (22 atoms): 29 s (100 k-points) and 58 s (24 k-points, spin-polarised) on 4 vCPUs.", "r²SCAN relaxation (22 atoms, 24 k-points, 6 steps): 13 s on 16 vCPUs (Intel Xeon).", "r²SCAN single point with band energies, 2 runs (22 atoms, 24 k-points): 30 s (bands at 54 k-points) and 31 s (bands at 5 k-points) on 4 vCPUs.", "Together these used 14 vCPU-minutes."]}}